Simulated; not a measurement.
{"formula": "EuCd(OH)2Cl2", "space_group": "P3m1", "property": "plasma frequency and Fermi velocity", "method": {"name": "r²SCAN", "program": "The DFT code and BoltzTraP2 26.3.1", "known_error": "In our tests on 28 metals, its plasma frequencies missed the measured ones by 13% in the median and were mostly too high, most of all in the magnets Fe and FeSn, at 1.7 and 2.6 times the measured."}, "notes": ["BoltzTraP2 interpolated the bands from 1116 irreducible k-points. The sums over the Fermi surface are at 300 K, without spin–orbit coupling. The plasma frequency is Drude's, unscreened. All electrons are taken to have one mean free path λ, which isn't calculated. Correlations that make electrons heavier are left out.", "r²SCAN puts europium's filled 4f states too high, so the real crystal may be a semiconductor, with no Fermi surface.", "These are the figures of the magnetic order that is given, and can change much with that order.", "The remaining notes are on the crystal's structure and ground state.", "r²SCAN can make the volume of a compound of divalent Eu 5% too small.", "r²SCAN can choose the wrong magnetic order in a metal."], "caution": "The crystal's structure or ground state is in some doubt; see the notes after the results.", "structure": {"cell": {"a": 3.919, "c": 9.91}, "sites": [["Eu", "1a", 0, 0, 0], ["Cd", "1b", "1/3", "2/3", 0.4906], ["O", "1c", "2/3", "1/3", 0.0768], ["O", "1c", "2/3", "1/3", 0.5502], ["H", "1c", "2/3", "1/3", 0.1745], ["H", "1c", "2/3", "1/3", 0.648], ["Cl", "1a", 0, 0, 0.3153], ["Cl", "1b", "1/3", "2/3", 0.8097]], "relaxed_in": "r²SCAN", "starting_structure": "a calculated one from the Open Quantum Materials Database"}, "values": {"plasma_frequency_eV": 0.9, "rms_fermi_velocity_1e5_m_per_s": 1.2, "resistivity_times_mean_free_path_1e-16_ohm_m2": 143, "lowest_plasma_frequency_eV": 0.25, "highest_plasma_frequency_eV": 1.09, "resistivity_times_mean_free_path_along_best_axis_1e-16_ohm_m2": 97.4, "resistivity_times_mean_free_path_along_worst_axis_1e-16_ohm_m2": null, "spin_polarisation_of_current_percent": -67}, "ground_state": {"method": "r²SCAN", "program": "dft", "energy_above_hull_meV_per_atom": 24, "magnetic_order": "ferromagnetic", "kind_of_order_is_decided_in_this_method": false}, "notes_on_the_results": {"notes": ["The plasma frequency is 1.09 eV in the ab plane and 0.25 along c, with a root mean square of 0.90.", "The resistivity times λ is 97.4 × 10⁻¹⁶ Ω m² in the ab plane and 2300 along c, with a harmonic mean of 143. A product of over 999 isn't given as a value, since it is only rough, and the k-mesh's noise can make it far too low.", "The mean plasma frequency is 0.37 eV for the majority spin and 0.83 eV for the minority spin, which add in squares. In these sums the two spins have 0.34 and 0.02 states per eV and atom, with root-mean-square velocities of 0.50 and 4.58 × 10⁵ m/s. With one relaxation time, the current's spin polarisation is 67%, in favour of the minority spin.", "The remaining notes are on the crystal's structure and ground state.", "Going by its formulas, the lowest mixture of competing phases holds more trivalent Eu than the crystal does. r²SCAN binds that ion too weakly, and so puts the crystal too low against that mixture.", "The magnetic order is undecided, since the lowest states are too close to rank with confidence.", "r²SCAN puts europium's filled 4f states too high, which often closes a gap, and then makes its magnetic order unreliable. In that functional the crystal's electrons nearly fill whole bands, so the real one may well be a semiconductor."]}, "run_times": {"this_property": ["r²SCAN single point with band energies, 5 runs (8 atoms, 676 k-points, spin-polarised): from 35 s (bands at 320 k-points) to 61 s (bands at 1,116 k-points) on 16 vCPUs (Intel Xeon), summing to 3.8 min.", "BoltzTraP2, band interpolation and Boltzmann transport, 3 runs (8 atoms, 9 bands): from 7 s (164 irreducible k-points) to 8 s (1,116 irreducible k-points) on 4 vCPUs (AMD EPYC), summing to 22 s.", "Together these used 63 vCPU-minutes."]}}